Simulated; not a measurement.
{"formula": "Na3VB6O13", "space_group": "P2_12_12_1", "property": "relaxed structure and ground state", "method": {"name": "RPBE", "program": "dft", "in_general": "The crystal is relaxed with density functional theory in a plane-wave PAW code, using RPBE, a GGA functional, with spin. DFT starts from a learned potential's guess (PET-MAD or PET-OMat) where that lies near the starting structure, and from the starting structure too where the guess goes far. A few collinear magnetic orders are tried wherever a moment survives, and the relaxation keeps the starting symmetry unless such an order lowers it. All this is at 0 K, for perfectly ordered crystals, without zero-point energy, spin–orbit coupling, a Hubbard U or long-range dispersion forces."}, "values": {"volume_Å3_per_atom": 11.9, "density_g_per_cm3": 2.38, "formation_energy_eV_per_atom": -2.259, "band_gap_eV": 3.51, "least_direct_gap_eV": 3.51, "magnetic_order": "none"}, "structure": {"cell": {"a": 7.885, "b": 10.472, "c": 13.257}, "sites": [["Na", "4a", 0.1196, 0.0013, 0.0281], ["Na", "4a", 0.2339, 0.3017, 0.2537], ["Na", "4a", 0.224, 0.7287, 0.2521], ["V", "4a", 0.0495, 0.9744, 0.7432], ["B", "4a", 0.0119, 0.63, 0.0706], ["B", "4a", 0.0136, 0.3713, 0.0714], ["B", "4a", 0.1033, 0.0021, 0.2846], ["B", "4a", 0.2169, 0.2793, 0.5029], ["B", "4a", 0.225, 0.7228, 0.497], ["B", "4a", 0.2018, 0.5025, 0.9393], ["O", "4a", 0.0173, 0.8207, 0.7667], ["O", "4a", 0.0475, 0.117, 0.3229], ["O", "4a", 0.0248, 0.0528, 0.8503], ["O", "4a", 0.0409, 0.8876, 0.3213], ["O", "4a", 0.1323, 0.8343, 0.4908], ["O", "4a", 0.082, 0.5003, 0.032], ["O", "4a", 0.1324, 0.1651, 0.4931], ["O", "4a", 0.1063, 0.5268, 0.8453], ["O", "4a", 0.1766, 0.3895, 0.4496], ["O", "4a", 0.1484, 0.7236, 0.0703], ["O", "4a", 0.1507, 0.2779, 0.071], ["O", "4a", 0.2036, 0.6196, 0.4322], ["O", "4a", 0.222, 0, 0.2068]], "relaxed_in": "RPBE", "starting_structure": "a measured one from the Crystallography Open Database", "before_relaxation": {"space_group": "P2_12_12_1", "cell": {"a": 7.736, "b": 10.188, "c": 12.57}, "sites": [["Na", "4a", 0.1306, 0.0018, 0.0246], ["Na", "4a", 0.2315, 0.2884, 0.2622], ["Na", "4a", 0.236, 0.721, 0.2615], ["V", "4a", 0.0479, 0.9927, 0.7483], ["B", "4a", 0.0315, 0.6298, 0.0751], ["B", "4a", 0.0324, 0.3701, 0.0746], ["B", "4a", 0.096, 0.0005, 0.2776], ["B", "4a", 0.1987, 0.2742, 0.5053], ["B", "4a", 0.1994, 0.726, 0.5051], ["B", "4a", 0.225, 0.5015, 0.9411], ["O", "4a", 0.0269, 0.8519, 0.8116], ["O", "4a", 0.0315, 0.117, 0.3147], ["O", "4a", 0.0365, 0.1083, 0.8386], ["O", "4a", 0.0358, 0.884, 0.3163], ["O", "4a", 0.108, 0.8393, 0.4981], ["O", "4a", 0.11, 0.4998, 0.0392], ["O", "4a", 0.1118, 0.1585, 0.4954], ["O", "4a", 0.124, 0.5103, 0.8428], ["O", "4a", 0.1614, 0.3841, 0.4459], ["O", "4a", 0.1652, 0.7283, 0.0754], ["O", "4a", 0.1669, 0.2728, 0.077], ["O", "4a", 0.1709, 0.6195, 0.4392], ["O", "4a", 0.2247, 0.0007, 0.2017]]}}, "measured": ["The calculation began from the structure of COD 4502270 (Fan et al., Crystal Growth & Design, 2009, doi:10.1021/cg900877h)."], "notes_on_the_results": {"notes": ["Relaxed Na₃VB₆O₁₃: space group P2_12_12_1, 92 atoms in the primitive cell, 11.90 Å³ per atom, 2.38 g/cm³", "Neighbours: Na1 has 8 O at 2.50 to 2.97 Å [distorted NaO₈ hexagonal bipyramid]. Na2 has 7 O at 2.35 to 3.08 Å [1 more O at 3.22 Å]. Na3 has 6 O at 2.38 to 2.90 Å [2 more O at 3.24 to 3.29 Å]. V has 4 O at 1.65 to 1.88 Å [VO₄ tetrahedron, uneven bonds, angles 105 to 117°]. B1, B2 and B6 have 4 O at 1.46 to 1.55 Å. B3, B4 and B5 have 3 O at 1.38 to 1.39 Å. O1 has 1 V at 1.66 Å and 2 Na at 2.35 and 2.38 Å. O2, O4 and O9 have 2 B at 1.38 to 1.50 Å (122° apart) and 2 Na at 2.39 to 2.79 Å. O3 has 1 V at 1.65 Å and 2 Na at 2.53 and 3.08 Å. O5 and O7 have 2 B at 1.38 to 1.47 Å (131 to 132° apart) and 1 Na at 2.65 to 2.66 Å. O6 has 3 B at 1.55 Å. O8 has 1 B at 1.48 Å, 1 V at 1.78 Å (B–O–V 148°) and 1 Na at 2.51 Å. O10 and O11 have 2 B at 1.39 to 1.46 Å (122 to 124° apart) and 2 Na (1 at 2.48 to 2.52 and 1 at 2.96 to 2.97 Å). O12 has 2 B at 1.39 and 1.48 Å (125° apart) and 2 Na at 2.65 and 2.88 Å. O13 has 1 B at 1.39 Å, 1 V at 1.88 Å (B–O–V 117°) and 2 Na at 2.50 and 2.90 Å. The shortest Na–B distance is 3.05 Å, Na–V 3.33 Å and Na–Na 3.69 Å.", "DFT ends in this structure both from the starting structure and from a learned potential's guess.", "Formation energy: −2.259 eV per atom, from bcc Na (space group Im-3m), bcc V (space group Im-3m), α-rhombohedral B (space group R-3m) and O₂ molecules.", "Magnetism: no moments survive from a start with parallel spins.", "Band gap (RPBE): 3.51 eV, direct, at Γ."]}, "run_times": {"this_calculation": ["The learned potential PET-OMat, first guess at the structure, which DFT may not use (92 atoms): 46 s on 4 vCPUs (AMD EPYC).", "RPBE single point, 3 runs (92 atoms): from 33 s (12 k-points, spin-polarised) to 3.4 min (54 k-points) on 16 vCPUs (Intel Xeon), summing to 4.5 min.", "RPBE relaxation, 2 runs (92 atoms): 33 s (8 k-points, 9 steps) and 67 s (12 k-points, 12 steps) on 16 vCPUs (Intel Xeon).", "RPBE single point with band energies, 2 runs (92 atoms, 12 k-points): 58 s (bands at 28 k-points) and 75 s (bands at 4 k-points) on 16 vCPUs (Intel Xeon).", "Together these used 2.3 vCPU-hours."]}}